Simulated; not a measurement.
{"formula": "Nb2VTe4Se2", "space_group": "P3m1", "property": "magnetic ground state among collinear orders", "method": {"name": "r²SCAN+rVV10", "program": "dft", "known_error": "On metals of V to Ni other than oxides and halides in our tests, it told rightly whether a magnet has a net moment or is an antiferromagnet in 82 of 96, made strong magnets' net moments 14% too large on average, and gave moments to 13 of 22 that have no magnetic order. Its competing phases and elements may have used any of our builds. Put on one zero, their energies agreed within 0.13 meV per atom in nine of ten, but about one magnetic run in fifty ended in another state."}, "notes": ["The moments are spins alone, and a site's is that within a sphere whose radius is about 0.4 of its atom's shortest bond.", "A label such as Nb1 counts that element's sites, in the structure's order.", "The values with spin–orbit coupling rest on a further run, with no atom moved and the spins started along c. All the others leave it out.", "The polarisation is averaged over about 0.1 eV.", "Moments that are too large can reverse the polarisation's sign, as they do in iron.", "In our tests, without rVV10, r²SCAN made most magnetic metals' net moments too large, a few by over half. A weak moment can be several times too large, and even a large one may not be real.", "Without a U, r²SCAN+rVV10 can turn an insulating sulfide or selenide with moments into a metal, as r²SCAN did GaV₄S₈ in our tests, though most such metals had no gap in HSE06 either."], "caution": "Some of these results are doubtful; see the notes after them.", "values": {"magnetic_order": "ferromagnetic", "kind_of_order_is_decided_in_this_method": false, "net_moment_μB_per_formula_unit": 2.83, "magnetisation_T": 0.14, "site_moments_μB": {"Nb1": 0.55, "Nb2": 0.54, "V": 1.38, "Se1": -0.16, "Se2": -0.16}, "spin_polarisation_at_fermi_level_percent": 27, "with_spin_orbit": {"sizes_of_spin_moments_μB": {"Nb": 0.51, "V": 1.38, "Se": 0.15}, "net_spin_moment_μB_per_formula_unit": 2.75}, "without_it_on_the_same_k_points": {"sizes_of_spin_moments_μB": {"Nb": 0.53, "V": 1.37, "Se": 0.16}, "net_spin_moment_μB_per_formula_unit": 2.81}, "list_of_orders": [{"order": "parallel spins", "energy_meV_per_magnetic_atom": 0}, {"order": "Nb opposed to V (spins opposed in all of the Nb2–V pairs at 6.87 Å, all of the Nb1–V pairs at 7.11 Å and none of the Nb1–Nb2 pairs at 7.42 Å)", "energy_meV_per_magnetic_atom": 1.0}, {"order": "spins opposed in none of the Nb2–V pairs at 6.87 Å, all of the Nb1–V pairs at 7.11 Å and none of the Nb1–Nb2 pairs at 7.42 Å", "energy_meV_per_magnetic_atom": 1.2}]}, "structure": {"cell": {"a": 3.597, "c": 20.79}, "sites": [["Nb", "1a", 0, 0, 0], ["Nb", "1b", "1/3", "2/3", 0.3426], ["V", "1a", 0, 0, 0.6577], ["Te", "1a", 0, 0, 0.2528], ["Te", "1a", 0, 0, 0.4321], ["Te", "1b", "1/3", "2/3", 0.0898], ["Te", "1b", "1/3", "2/3", 0.9106], ["Se", "1b", "1/3", "2/3", 0.585], ["Se", "1b", "1/3", "2/3", 0.7302]], "relaxed_in": "r²SCAN+rVV10", "starting_structure": "a calculated one from the Alexandria database"}, "ground_state": {"method": "r²SCAN+rVV10", "program": "dft", "energy_above_hull_meV_per_atom": 141}, "notes_on_the_results": {"notes": ["By their coarse meshes of k-points, the list's energies can be several meV off.", "The magnetic order is undecided, since the lowest states are too close to rank with confidence. One of them has opposed spins and no net moment, and the values are for another.", "This is the lowest state found from 24 collinear starts. The list's distances and energies, per Nb or V atom, are from rougher runs with fewer k-points, on the structure relaxed from parallel spins. With the two compared states relaxed and with the full k-points, the best other state (spins opposed in none of the Nb2–V pairs at 6.87 Å, none of Nb1–V at 7.11 Å and all of Nb1–Nb2 at 7.42 Å) lies 0.2 meV per Nb or V atom higher. The list leaves out further states, from +1.3 up."]}}